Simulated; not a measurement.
{"step": "the O vacancy + H₂ → 2 H on its cations", "site": "a vacancy of O", "place": "1.7 Å into the β-Ga₂O₃ from interface 1, β-Ga₂O₃(-201) under amorphous SiO₂", "stack": "amorphous SiO₂ on β-Ga₂O₃(-201)", "series": ["the reactions of one O vacancy (at O132, a vacancy of O) in a stack of amorphous SiO₂ on β-Ga₂O₃(-201), by the reagent", "the step the O vacancy + H₂ → 2 H on its cations, at the O vacancy of β-Ga₂O₃ in a stack of amorphous SiO₂ on β-Ga₂O₃(-201), by its depth at interface 1, β-Ga₂O₃(-201) under amorphous SiO₂"], "model": "The clean cell has 249 atoms and is 10.6 × 10.6 Å in the plane. It repeats 14 Å of β-Ga₂O₃ and 13 Å of amorphous SiO₂, with no vacuum. The periodic stack has 14 Å of β-Ga₂O₃(-201), at its own lattice, and 13 Å of amorphous SiO₂, with two abrupt interfaces and no hydrogen. The glass was melted and quenched between the crystal's faces, with springs to keep the crystal whole, on the learned potential NEP89, and then annealed on the learned potential PET-MAD, while a restraint kept the layers from polarising along the normal. This one was chosen from 8 that r²SCAN relaxed, by their energies, gaps, built-in fields and odd coordinations. r²SCAN aged it by keeping whichever of 210 local disturbances lowered it, and relaxed its atoms and its period. In r²SCAN its highest filled orbital is a tail state, mostly on one O atom. It is one model of many possible local structures. In HSE06 the clean stack has filled states on O up to 0.4 eV over the crystal's valence edge, which can take a hole from a defect.", "method": "Plane-wave PAW DFT in our DFT code, with waves that fade out about a cutoff of 510 eV and end at 561, the one k-point (¼, ¼, ¼) and 0.01 eV of Gaussian smearing. A model of springs sketched routes for this step, with its possible partners and the sides from which they meet. PET-MAD and another learned potential followed those, and proposed 3 routes. The meta-GGA r²SCAN took a single point at each one's top, and relaxed the ends of each, with all atoms free in a fixed lattice. It ran a climbing-image nudged elastic band of five inner images on 1 of them. The screened hybrid HSE06 then relaxed that route's ends and band again. The values in the double range-separated hybrid HISS are single points on HSE06's structures. The values in r²SCAN+rVV10 and the GGA RPBE are single points on r²SCAN's structures. The periodic images of each stage's fitted dipole are removed by this study's own model of layered dielectrics. Every functional's start, top and end were solved with a search for lower electronic states. This is one step at one site of one model, and another mechanism can be lower. The energies have no vibrations, tunnelling or temperature.", "known_errors": "Against 10 measured activation energies of H₂'s reaction with dangling bonds and of the H's loss, with zero-point terms, HSE06 was 0.35 eV off on average (16% of their size). That missed our marks, but beat predicting no change between like cases. The others' mean misses were: HISS 0.36 eV (17%), r²SCAN 0.39 eV (18%). At the Si and Ge of a channel, its barriers counted from H₂ in the gas were on average 0.33 eV too low (21%), and its energies to free an H atom 0.48 eV too high (18%). Some of the measured barriers count from H₂ dissolved in the oxide, which could move that first error by 0.1 eV (6%) either way. Those are all in Si, SiGe, SiC or SiO₂, and no other material's, passivant's or step's energy was checked. In 162 cases drawn at random, a wider search from another seed found a top over 0.1 eV lower in r²SCAN for 11, by up to 1.05 eV (65% of its barrier). In 124 cases, VASP's r²SCAN barrier on the same structures differed by 0.01 eV on average (0.9%). A site alone was relaxed once from the clean stack's structure, with no search for lower forms. ", "notes": ["In r²SCAN the start reacted as it relaxed, so it was relaxed again with Ga57–H251, Ga51–H250 and Ga52–H250 held apart, at about a learned potential's distance. It is no minimum, and energies that count from it depend on that distance."], "conventions": "The reaction energy is the end's less the start's. Each is this route's own local minimum, with the reactants or the products side by side, and their lowest form can lie well under it. Atoms keep their numbers in the clean stack, but for added ones and the site's own H, which follow those, and z runs across the layers. Each near atom is given in one periodic image, so a bond may cross the cell's edge. An IAO charge is an atom's charge in our DFT code's intrinsic atomic orbitals.", "bonds_in_HSE06": {"broken": ["Ga56–O245", "Ga57–O125", "H250–H251"], "formed": ["Ga51–H250", "Ga56–O102", "Ga57–O144", "Ga57–O185", "Ga57–H250", "Ga57–H251"]}, "barrier_eV": {"HSE06": 0.87, "HISS": 0.93, "r²SCAN": 0.81, "r²SCAN+rVV10": 0.84, "RPBE": 1.0}, "reverse_barrier_eV": {"HSE06": 2.05, "HISS": 2.32, "r²SCAN": 1.95, "r²SCAN+rVV10": 1.94, "RPBE": 1.64}, "reaction_energy_eV": {"HSE06": -1.18, "HISS": -1.39, "r²SCAN": -1.14, "r²SCAN+rVV10": -1.11, "RPBE": -0.64}, "eV over the neutral site alone and H₂ in the gas": {"start": {"HSE06": 1.38, "HISS": 1.28, "r²SCAN": 1.3, "r²SCAN+rVV10": 1.18, "RPBE": 1.66}, "top": {"HSE06": 2.25, "HISS": 2.21, "r²SCAN": 2.11, "r²SCAN+rVV10": 2.02, "RPBE": 2.66}, "end": {"HSE06": 0.2, "HISS": -0.11, "r²SCAN": 0.16, "r²SCAN+rVV10": 0.08, "RPBE": 1.02}}, "agreement_of_the_functionals": {"spread_of_the_barrier": "0.19 eV, or 22% of HSE06's barrier", "all_give_the_reaction_energy_one_sign": true}, "paths": {"HSE06": {"distance_along_it_angstrom": [0.0, 1.07, 2.15, 3.51, 4.81, 6.3, 7.73], "uncorrected_energy_eV": [0.0, 0.01, 0.01, 0.35, 0.88, -0.98, -1.18], "lengths_angstrom": {"Ga51–H250": [2.06, 2.29, 2.1, 2.14, 1.88, 1.77, 1.73], "Ga52–H250": [2.76, 2.59, 2.79, 2.59, 2.57, 2.08, 2.52], "Ga56–O102": [2.9, 2.91, 2.88, 2.12, 2.07, 2.06, 2.06], "Ga56–O245": [2.16, 2.16, 2.19, 3.0, 3.08, 3.03, 3.04], "Ga57–O125": [2.15, 2.15, 2.16, 2.7, 3.37, 3.71, 3.6], "Ga57–O144": [2.42, 2.47, 2.4, 2.07, 1.96, 1.93, 1.91], "Ga57–O185": [3.69, 3.71, 3.68, 3.04, 2.52, 2.13, 2.07], "Ga57–H250": [3.76, 3.86, 3.68, 3.08, 2.49, 1.96, 1.9], "Ga57–H251": [3.66, 3.57, 3.7, 3.06, 1.8, 1.5, 1.51], "H250–H251": [0.77, 0.76, 0.77, 0.75, 0.87, 2.42, 3.02]}}, "r²SCAN": {"distance_along_it_angstrom": [0.0, 0.77, 1.89, 2.81, 3.92, 4.89, 5.89], "uncorrected_energy_eV": [0.0, 0.11, 0.46, 0.82, -0.52, -1.07, -1.14], "lengths_angstrom": {"Ga51–H250": [2.2, 2.03, 2.04, 1.9, 1.66, 1.77, 1.73], "Ga52–H250": [2.88, 2.76, 2.69, 2.62, 2.15, 2.29, 2.54], "Ga56–O102": [2.92, 2.38, 2.14, 2.09, 2.06, 2.1, 2.09], "Ga56–O245": [2.15, 2.64, 3.0, 3.06, 3.05, 2.93, 3.0], "Ga57–O125": [2.12, 2.22, 2.86, 3.31, 3.5, 3.72, 3.61], "Ga57–O144": [2.45, 2.23, 2.02, 1.96, 1.88, 1.94, 1.92], "Ga57–O185": [3.71, 3.53, 2.87, 2.56, 2.33, 2.09, 2.06], "Ga57–H250": [3.59, 3.59, 2.94, 2.52, 2.24, 1.85, 1.88], "Ga57–H251": [3.88, 3.49, 2.7, 1.84, 1.48, 1.5, 1.5], "H250–H251": [0.76, 0.77, 0.75, 0.85, 1.99, 2.65, 3.0]}}}, "hydrogen's_vibrations_in_r²SCAN": {"moving_atoms_with_all_others_held": ["H250", "H251"], "harmonic_modes_per_cm": {"start": [152, 436, 523, 647, 733, 4093], "top": [381, 661, 710, 926, 1064, 2591], "end": [465, 749, 806, 928, 1464, 2266], "H₂ in the gas": [4437]}, "note": "The top's unstable mode needs atoms that are held here, so it isn't among these, and the top's zero-point term keeps a mode too many.", "zero_point_energy_to_add_eV": {"barrier": {"H": -0.016, "D": -0.011}, "top_over_H₂_in_the_gas": {"H": 0.12, "D": 0.08}, "reverse_barrier": {"H": -0.022, "D": -0.015}, "reaction_energy": {"H": 0.006, "D": 0.004}}}, "rates": {"about": "Estimates as (kT/h) exp(−barrier/kT), with any zero-point term above, and with no entropy or tunnelling. They are for atoms that already lie as at that end, so the supply of a reactant isn't in them. A barrier under 0.15 eV has none, nor has a path with no top between its ends, or an end that is held or that lies over a dip. The isotope ratio is from the harmonic partition functions of the modes above. An error of 0.1 eV is a factor of 18 at 125 °C, and of 6 at 400 °C.", "forward at 125 °C": {"log10_per_second": {"HSE06": 2.1, "HISS": 1.3}, "spread_in_decades": 0.8, "rate_over_that_with_D_for_every_moving_H": 1.5}, "forward at 400 °C": {"log10_per_second": {"HSE06": 6.8, "HISS": 6.3}, "spread_in_decades": 0.5, "rate_over_that_with_D_for_every_moving_H": 1.4}, "reverse at 125 °C": {"log10_per_second": {"HSE06": -12.8, "HISS": -16.2, "r²SCAN": -11.5, "r²SCAN+rVV10": -11.4, "RPBE": -7.6}, "spread_in_decades": 8.6, "rate_over_that_with_D_for_every_moving_H": 1.1}, "reverse at 400 °C": {"log10_per_second": {"HSE06": -2.0, "HISS": -4.1, "r²SCAN": -1.3, "r²SCAN+rVV10": -1.2, "RPBE": 1.0}, "spread_in_decades": 5.1, "rate_over_that_with_D_for_every_moving_H": 1.0}}, "electrons_in_HSE06": {"gap of β-Ga₂O₃, eV": 4.19, "start": {"iao_charges": {"H250": -0.04, "H251": 0.12, "Ga57": 0.42, "Ga51": 1.1, "Ga52": 1.12}, "localised orbitals over the valence edge of β-Ga₂O₃": [{"eV": 3.0, "spin": "both", "filling": 1.0, "largest_shares": {"Ga57": 0.58, "O145": 0.11}}]}, "top": {"iao_charges": {"H250": -0.07, "H251": 0.06, "Ga57": 0.57, "Ga51": 1.04, "Ga52": 1.12}, "localised orbitals over the valence edge of β-Ga₂O₃": [{"eV": 2.94, "spin": "both", "filling": 1.0, "largest_shares": {"Ga57": 0.36, "H251": 0.1, "H250": 0.09, "O144": 0.08}}, {"eV": 5.26, "spin": "both", "filling": 0.0, "largest_shares": {"Ga57": 0.08, "H251": 0.05, "H250": 0.05, "Ga51": 0.04}}]}, "end": {"iao_charges": {"H250": -0.22, "H251": -0.16, "Ga57": 0.87, "Ga51": 1.01, "Ga52": 1.13}, "localised orbitals over the valence edge of β-Ga₂O₃": [{"eV": 0.19, "spin": "both", "filling": 1.0, "largest_shares": {"H250": 0.19, "O185": 0.13, "O125": 0.07, "O144": 0.06}}, {"eV": 0.81, "spin": "both", "filling": 1.0, "largest_shares": {"H251": 0.33, "O185": 0.17, "O144": 0.09, "Ga57": 0.07}}]}}, "ends_in_HSE06": {"start": [{"atom": "H250", "bonds_angstrom": {"H251": 0.773}}, {"atom": "H251", "bonds_angstrom": {"H250": 0.773}}, {"atom": "Ga57", "bonds_angstrom": {"O145": 2.017, "O125": 2.152}, "bond_angles_degrees": [80.3]}, {"atom": "Ga51", "bonds_angstrom": {"O120": 1.868, "O97": 1.896, "O135": 1.913, "O128": 1.992, "O114": 2.043}}, {"atom": "Ga52", "bonds_angstrom": {"O91": 1.866, "O138": 1.892, "O113": 1.898, "O129": 1.947, "O114": 2.063}}], "end": [{"atom": "H250", "bonds_angstrom": {"Ga51": 1.732, "Ga57": 1.903}, "bond_angles_degrees": [148.2]}, {"atom": "H251", "bonds_angstrom": {"Ga57": 1.506}}, {"atom": "Ga57", "bonds_angstrom": {"H251": 1.506, "O145": 1.848, "H250": 1.903, "O144": 1.912, "O185": 2.069}}, {"atom": "Ga51", "bonds_angstrom": {"H250": 1.732, "O135": 1.932, "O97": 1.932, "O120": 1.963, "O128": 2.049, "O114": 2.097}}, {"atom": "Ga52", "bonds_angstrom": {"O91": 1.852, "O113": 1.92, "O138": 1.921, "O129": 1.955, "O114": 2.045}}]}, "near_atoms_in_HSE06_angstrom": {"start": {"H251": [-0.31, -0.41, -0.44], "H250": [-0.16, 0.08, -1.01], "Ga57": [-2.94, 1.77, 0.88], "O185": [-1.19, -1.47, 0.7], "O144": [-0.94, 2.28, -0.37], "Ga51": [1.64, -0.04, -1.99], "O135": [2.02, 1.49, -0.91], "O246": [1.13, -2.04, 1.53], "Si152": [-0.19, -2.7, 0.83], "O245": [1.01, 1.94, 1.91], "O145": [-3.04, 0.27, -0.47], "Ga56": [0.78, 2.57, -0.15], "O128": [2.46, -1.33, -0.71], "Ga52": [-0.78, -2.41, -2.02], "O97": [0.44, 0.96, -3.06], "O129": [0.36, -3.25, -0.68], "Ga58": [-3.05, -1.45, 0.11], "O114": [1.04, -1.83, -2.79], "O91": [-1.67, -1.13, -3.05], "O138": [-2.36, -2.79, -1.05], "Si181": [-0.19, 2.69, 2.82], "Ga42": [-1.25, 0.56, -3.63], "O205": [-1.3, 1.72, 3.45], "O198": [-2.22, -0.71, 3.55], "O120": [3.25, 0.17, -2.91], "O102": [-0.15, 3.75, -2.63], "Ga48": [-4.02, 1.17, -1.79], "Ga55": [3.71, 2.07, -1.67], "O125": [-3.54, 2.89, -0.86], "Si169": [-1.85, 0.56, 4.46], "O113": [-1.0, -4.1, -2.84], "Ga46": [0.08, -5.28, -1.68], "Ga53": [-2.99, -4.37, -1.76]}, "top, those over 0.1 Å from the start": {"H251": [0.0, 0.0, 0.0], "H250": [0.22, -0.37, -0.76], "Ga57": [-1.49, 0.79, 0.63], "O185": [-1.35, -1.72, 0.83], "O144": [-0.93, 2.29, -0.52], "Si152": [-0.23, -2.81, 0.84], "O245": [1.02, 1.79, 2.12], "O145": [-2.94, 0.18, -0.4], "Ga56": [0.75, 2.78, -0.79], "O128": [2.57, -1.37, -0.73], "Ga58": [-3.16, -1.59, 0.12], "O205": [-1.44, 1.75, 3.47], "O102": [0.03, 3.7, -2.49], "Ga48": [-4.0, 1.21, -1.62], "Ga46": [0.13, -5.13, -1.71]}, "end, those over 0.1 Å from the start": {"H251": [-1.0, 0.72, 1.7], "H250": [0.1, -0.3, -0.93], "Ga57": [-1.22, 0.44, 0.24], "O185": [-1.26, -1.58, 0.68], "O144": [-0.86, 2.15, -0.53], "Ga51": [1.51, -0.05, -1.89], "O245": [1.02, 1.82, 2.11], "O145": [-2.87, 0.1, -0.52], "Ga56": [0.79, 2.79, -0.76], "O128": [2.55, -1.37, -0.72], "Ga58": [-3.2, -1.62, 0.07], "O205": [-1.44, 1.82, 3.54], "O102": [0.02, 3.68, -2.46], "Ga48": [-3.98, 1.19, -1.65], "Ga46": [0.14, -5.15, -1.73]}}, "other_routes_in_r²SCAN": ["Its start relaxed to quite another structure and its end relaxed to the start's bonds, or most of the way.", "Its start relaxed to quite another structure and its end relaxed to quite another structure."], "run_times": ["r²SCAN relaxation in our DFT code (249 atoms): 51 s on 16 vCPUs (AMD EPYC).", "r²SCAN single point with a search for lower states in our DFT code, 5 runs (248 to 250 atoms): 101 to 631 s each on 16 vCPUs (AMD EPYC, AMD EPYC 9755, Intel Xeon Platinum 8488C).", "sketches of the reaction's routes from a model of springs: 3 s on 2 vCPUs (AMD EPYC).", "searches for saddles and their ends with a learned potential, and not DFT (250 atoms): 23 s on one shared H100.", "r²SCAN single point in our DFT code, 3 runs (250 atoms): 40 to 173 s each on 16 vCPUs (AMD EPYC, Intel Xeon).", "r²SCAN relaxation of a reaction's end in our DFT code, 8 runs (248 to 250 atoms): 81 to 687 s each on 16 vCPUs (AMD EPYC, AMD EPYC 9755, Intel Xeon 6975P-C).", "search of the reaction's routes with the learned potential PET-MAD (250 atoms): 978 s on 16 vCPUs (Intel Xeon).", "r²SCAN elastic band in our DFT code (250 atoms): 1,195 s on 16 vCPUs (AMD EPYC).", "HSE06 relaxation in our DFT code (249 atoms): 293 s on 16 vCPUs (AMD EPYC).", "HSE06 single point with a search for lower states in our DFT code (249 atoms): 37 s on one H200.", "HSE06 relaxation of a reaction's end in our DFT code, 3 runs (248 to 250 atoms): 533 to 731 s each on 16 vCPUs (AMD EPYC, Intel Xeon).", "HSE06 elastic band in our DFT code (250 atoms): 2,966 s on 32 vCPUs (AMD EPYC).", "HSE06 single point with a search for lower states in our DFT code, 3 runs (250 atoms): 647 to 1,830 s each on 32 vCPUs (AMD EPYC, Intel Xeon).", "HSE06 single point with a search for lower states in our DFT code (248 atoms): 34 s on one H100.", "HISS single point with a search for lower states in our DFT code, 3 runs (250 atoms): 884 to 1,530 s each on 32 vCPUs (AMD EPYC, Intel Xeon).", "HISS single point with a search for lower states in our DFT code, 2 runs (248 to 249 atoms): 51 to 61 s each on one H100.", "RPBE single point with a search for lower states in our DFT code, 5 runs (248 to 250 atoms): 79 to 166 s each on 16 vCPUs (AMD EPYC, AMD EPYC 9755, Intel Xeon).", "r²SCAN+rVV10 single point with a search for lower states in our DFT code, 5 runs (248 to 250 atoms): 128 to 398 s each on 16 vCPUs (AMD EPYC, AMD EPYC 9755, Intel Xeon, Intel Xeon 6975P-C).", "r²SCAN displacements of hydrogen in our DFT code, 3 runs (250 atoms): 263 to 348 s each on 16 vCPUs (AMD EPYC)."]}